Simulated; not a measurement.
{"formula": "AgMgRuF6", "space_group": "P-31c", "property": "dielectric response", "method": {"name": "r²SCAN finite displacements for the vibrations and the Born charges, by forces and Berry phases, and HSE06 perturbation theory for the electronic permittivity, at 0 K, in its magnetic order", "program": "dft", "known_error": "In our tests of this method on magnetic insulators in which HSE06 gave a value, most of them with a U, the electronic permittivity was typically 5% from the measured one (12 crystals, whose mean errors reached 10%), and the static one typically 7% (15, many measured at room temperature, whose mean errors reached 21%), but no tested crystal had a moment on a 4d or 5d metal."}, "notes": ["Perturbation theory here doesn't take r²SCAN with spin, so the electronic permittivity is HSE06's, on the same structure.", "The indices and the reflectance, at normal incidence, hold well below the gap and above the vibrations, and the polarisability is by Clausius and Mossotti's relation. A single permittivity is a mean over directions, and the single index and the reflectance follow from the mean electronic permittivity. The principal indices are listed lowest first, and the birefringence is their spread.", "Tensors have x along a and y in the plane of a and b, and a Born tensor is that of the atom at its site's listed position, with a row for each direction of the field.", "The listed frequencies are harmonic, at Γ and transverse, with each degenerate set given once. Stability away from Γ wasn't calculated.", "The remaining notes are on the crystal's structure and ground state.", "r²SCAN can choose the wrong magnetic order, or give one to a crystal that really has none."], "caution": "Some of these results are doubtful; see the notes after them.", "structure": {"cell": {"a": 5.303, "c": 10.367}, "sites": [["Ag", "2b", 0, 0, 0], ["Mg", "2c", "1/3", "2/3", 0.25], ["Ru", "2d", "2/3", "1/3", 0.25], ["F", "12i", 0.0013, 0.3579, 0.1488]], "relaxed_in": "r²SCAN", "starting_structure": "a calculated one from the Alexandria database"}, "values": {"static_permittivity": 5.17, "electronic_permittivity": 2.4, "ionic_permittivity": 2.77, "refractive_index": 1.55, "principal_refractive_indices": [1.522, 1.564, 1.564], "birefringence": 0.042, "reflectance_below_the_gap": 0.047, "electronic_polarisability_Å3_per_formula_unit": 9.61, "static_permittivity_tensor": [[5.33, 0, 0], [0, 5.33, 0], [0, 0, 4.84]], "electronic_permittivity_tensor": [[2.45, 0, 0], [0, 2.45, 0], [0, 0, 2.32]], "born_charges_e": [{"site": "Ag", "mean": 1.39, "tensor": [[1.28, -0.06, 0], [0.06, 1.28, 0], [0, 0, 1.62]]}, {"site": "Mg", "mean": 2.05, "tensor": [[2.36, 0, 0], [0, 2.36, 0], [0, 0, 1.43]]}, {"site": "Ru", "mean": 2.87, "tensor": [[3.08, 0, 0], [0, 3.08, 0], [0, 0, 2.44]]}, {"site": "F", "mean": -1.05, "tensor": [[-1.51, -0.12, 0.47], [-0.07, -0.72, -0.15], [0.51, -0.13, -0.92]]}], "infrared_active_frequencies_cm-1": [76, 91, 93, 123, 177, 198, 205, 266, 287, 359, 371, 437, 481, 490], "permittivity_that_each_adds": [0.0, 0.56, 0.7, 0.02, 0.0, 0.01, 0.11, 0.01, 0.09, 0.06, 0.03, 0.66, 0.26, 0.25], "other_optical_frequencies_cm-1": [48, 72, 113, 133, 172, 195, 212, 220, 223, 263, 282, 348, 374, 398, 398, 433, 474, 514, 514, 559], "highest_polar_longitudinal_frequency_cm-1": 574}, "ground_state": {"method": "r²SCAN", "program": "dft", "energy_above_hull_meV_per_atom": 64, "magnetic_order": "ferromagnetic", "kind_of_order_is_decided_in_this_method": false}, "notes_on_the_results": {"notes": ["Of the 2.77 that the ions add to the mean permittivity, 0.70 comes from the vibration at 93 cm⁻¹ (kinetic energy 68% Ag, 16% F and 13% Ru), 0.66 from that at 437 cm⁻¹ (55% F and 40% Mg) and 0.56 from that at 91 cm⁻¹ (52% Ag and 39% F). The polar vibrations' mean frequency, weighted by what each adds and taken over inverse squares, is 131 cm⁻¹.", "The lowest optical vibration's kinetic energy is 48% F, 42% Ru and 10% Mg, and the highest one's 67% F, 21% Ru and 12% Mg.", "Where the gap without exact exchange is narrow or closed, as it is here, HSE06's electronic permittivity can be far off.", "The structure's symmetry forbids piezoelectricity.", "For comparison, the crystal was relaxed again and calculated wholly in PBEsol, with a U of 3.5 eV on Ru. Its volume there is 0.1% smaller. Its gap on the k-mesh is then 1.87 eV. That gives a mean electronic permittivity of 2.75 and a static one of 5.71, with the lowest vibration at 45 cm⁻¹. That relaxation, and any run in PBEsol with phonons or Berry phases, count in this record's times, but not in its values.", "The remaining notes are on the crystal's structure and ground state.", "The magnetic order is undecided, since the lowest states are too close to rank with confidence.", "The gap depends on the order: in r²SCAN and on the same k-points, another state, with opposed spins and no net moment, has a gap that is 0.07 eV wider.", "Without a U, the gap in r²SCAN of a compound with moments on an open d shell can be several times too narrow.", "The ground state leaves out spin–orbit coupling, which is strong on Ru, and can change or remove the moments, and with them the order and any gap."]}, "run_times": {"this_property": ["r²SCAN finite-difference Γ-point phonons with their ground state (18 atoms, 196 k-points, spin-polarised): 4.0 min on 16 vCPUs (AMD EPYC).", "r²SCAN single point with Berry-phase polarisation, 10 runs (18 atoms, 196 k-points, spin-polarised): 12 s to 1.9 min each on 16 vCPUs, summing to 10 min.", "HSE06 single point (18 atoms, 48 k-points, spin-polarised): 94 s on 16 vCPUs (Intel Xeon).", "HSE06 DFPT permittivity and Born charges with their ground state (18 atoms, 48 k-points, further k-points of its own for the field's response, spin-polarised): 6.0 min on 32 vCPUs (Intel Xeon).", "PBEsol+U single point, 5 runs (18 atoms, spin-polarised): from 9 s (32 k-points, light settings) to 26 s (196 k-points) on 4 vCPUs (Intel Xeon), summing to 69 s.", "PBEsol+U search for the lowest filling of the orbitals, 2 runs (18 atoms, 12 k-points, spin-polarised, light settings): 7 s to 3.8 min each on 4 vCPUs (Intel Xeon).", "PBEsol+U relaxation (18 atoms, 48 k-points, spin-polarised, 5 steps): 18 s on 4 vCPUs (Intel Xeon).", "PBEsol+U single point with band energies (18 atoms, 196 k-points, bands at 35 k-points, spin-polarised): 7 s on 16 vCPUs (AMD EPYC).", "PBEsol+U single point with band energies (18 atoms, 196 k-points, bands at 3 k-points, spin-polarised): 22 s on 4 vCPUs (Intel Xeon).", "PBEsol+U DFPT Γ-point phonons, permittivity and Born charges with their ground state (18 atoms, 75 k-points, 144-point k-mesh for the field's response in a reduced basis, spin-polarised): 12 min on 16 vCPUs (Intel Xeon).", "Together these used 11 vCPU-hours."]}}